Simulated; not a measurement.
{"material": "amorphous B₆₀H₃₄Si₆ at 1.976 g/cm³", "nominal_atomic_percent": {"B": 60.0, "H": 34.0, "Si": 6.0}, "how_its_cells_were_made": "Learned potentials (NEPs) cooled 6 melts of about 131 atoms (starting temperature 2000 to 2400 K) at 4.4 to 5.2 K/ps, at the stated density. Of several coolings of each, the amorphous one of lowest energy was annealed by the learned potential PET-MAD. The amorphous ones were 6 from NEP89. VASP, in r²SCAN+rVV10 without spin, then relaxed each glass's atoms at 0 K. Springs hindered gas molecules from forming while it was hot. The density is an input. So fast a quench leaves far more dangling bonds than a real film has, and the composition may really crystallise or unmix.", "cell": "Number 1 of 6. One cell's values scatter about the glass's.", "atoms_in_the_cell": {"B": 79, "H": 45, "Si": 8}, "structure": {"method": "A learned potential's quench, last relaxed in r²SCAN+rVV10 by our DFT code.", "cubic_cell_side_angstrom": 9.812, "positions_angstrom": {"B": [[3.65, 2.78, 5.83], [4.6, 1.79, 6.9], [9.53, 4.71, 8.5], [8.18, 1.96, 9.58], [4.06, 3.34, 4.21], [8.73, 8.77, 4.32], [4.56, 0.26, 4.07], [4.52, 7.44, 5.74], [8.87, 4.68, 1.45], [3.66, 7.67, 1.68], [9.42, 7.39, 3.41], [5.41, 7.83, 2.2], [5.61, 8.47, 6.65], [2.33, 9.22, 5.68], [4.14, 4.28, 0.67], [2.54, 7.83, 2.95], [6.79, 4.35, 4.49], [5.72, 4.57, 7.27], [2.98, 9.33, 3.96], [1.65, 0.48, 4.38], [6.47, 1.87, 6.47], [5.09, 1.87, 3.71], [0.82, 8.6, 6.63], [7.86, 3.33, 0.88], [7.12, 4.64, 6.17], [1.2, 3.95, 9.15], [5.32, 5.46, 0.22], [0.28, 3.28, 7.76], [4.23, 4.44, 5.77], [0.16, 5.12, 0.27], [2.94, 7.28, 9.76], [6.52, 8.63, 1.03], [0.36, 2.19, 1.76], [3.54, 8.94, 0.33], [3.7, 5.91, 0.65], [1.62, 7.19, 5.8], [0.85, 0.35, 5.92], [4.89, 6.41, 1.64], [8.52, 1.84, 1.4], [0.06, 1.3, 0.18], [9.64, 9.16, 2.97], [4.82, 9.22, 1.42], [9.72, 0.39, 4.44], [7.13, 3.36, 7.28], [2.23, 6.51, 4.28], [5.74, 5.48, 5.58], [4.21, 3.48, 7.26], [1.17, 2.2, 8.75], [3.13, 7.83, 4.75], [0.67, 3.89, 1.48], [4.78, 0.98, 2.17], [5.17, 9.22, 9.48], [4.12, 6.52, 8.7], [1.43, 2.53, 0.55], [5.74, 5.88, 8.4], [5.64, 2.8, 7.85], [7.57, 3.08, 5.63], [0.89, 8.1, 2.23], [1.13, 6.65, 3.02], [5.07, 4.79, 4.19], [3.9, 8.24, 8.67], [0.52, 6.34, 4.6], [6.8, 8.57, 9.07], [6.18, 7.2, 5.49], [9.31, 1.88, 8.35], [4.9, 1.51, 5.28], [6.54, 2.17, 4.57], [1.69, 9.47, 2.81], [6.56, 6.68, 1.43], [5.51, 7.81, 8.2], [8.94, 3.22, 2.28], [9.48, 7.57, 5.6], [5.69, 3.38, 3.51], [7.61, 7.41, 0.2], [7.06, 7.01, 8.38], [9.11, 9.26, 5.92], [8.24, 4.69, 9.65], [6.99, 5.8, 9.61], [8.39, 3.36, 8.36]], "H": [[3.79, 1.58, 1.8], [3.11, 3.43, 3.49], [7.48, 9.48, 8.49], [8.18, 5.27, 6.37], [2.08, 1.62, 8.24], [9.1, 1.45, 4.27], [2.78, 5.48, 4.21], [7.21, 1.32, 9.38], [1.95, 0.41, 1.95], [7.25, 1.38, 4.02], [3.16, 5.07, 5.95], [4.72, 5.6, 3.34], [0.78, 8.09, 1.06], [1.17, 5.79, 2.26], [8.71, 3.23, 3.45], [7.62, 5.01, 3.82], [8.99, 1.03, 7.59], [5.78, 1.48, 1.48], [2.17, 4.56, 8.94], [8.76, 7.53, 0.48], [0.85, 3.29, 4.64], [2.52, 2.24, 0.88], [5.66, 2.53, 9.0], [8.98, 9.6, 2.11], [0.26, 0.13, 0.2], [1.52, 4.24, 2.24], [0.96, 1.36, 6.49], [9.61, 5.65, 7.75], [2.49, 2.58, 5.83], [8.71, 2.86, 5.49], [0.6, 3.4, 6.63], [7.8, 1.13, 2.0], [5.25, 0.51, 9.05], [7.57, 8.97, 4.07], [0.13, 5.23, 4.8], [1.81, 7.26, 9.43], [6.63, 3.39, 0.85], [0.86, 8.53, 7.81], [0.59, 6.2, 0.37], [2.74, 9.81, 0.25], [3.36, 3.8, 7.99], [3.15, 8.74, 7.84], [3.68, 3.53, 9.69], [2.16, 1.61, 4.29], [7.23, 9.36, 1.61]], "Si": [[4.03, 9.75, 6.61], [0.72, 2.23, 3.63], [7.83, 6.89, 6.54], [7.23, 9.79, 6.73], [8.12, 6.16, 2.51], [3.16, 6.44, 6.94], [5.55, 8.33, 4.06], [5.25, 3.12, 1.67]]}}, "density": {"method": "It's an input.", "g_per_cm3": 1.98}, "pressure": {"method": "The static pressure at that density, in r²SCAN+rVV10 by our DFT code.", "known_error": "It was within 1.5 GPa of VASP's in 19 films. It depends on the quench, and isn't a prediction of a deposited film's stress.", "gpa": 8.0}, "thermal_conductivity": {"method": "Calculated by the harmonic theory of Allen and Feldman, in r²SCAN+rVV10 without spin, by our plane-wave PAW DFT code. That relaxed the cell's atoms again at its volume, to 0.003 eV/Å, and found its force constants by perturbation theory, at 500 eV and the k-point (¼, ¼, ¼). They were interpolated to 4×4×4 wavevectors, with the long-ranged forces of the Born charges. A mode's diffusivity sums its couplings to the others by the heat flux, and we gave that sum's delta function a Gaussian's standard deviation of 2 meV, which is four spacings of the lower half of the modes. The modes have Bose–Einstein statistics, and the structure is frozen at every temperature. Anharmonicity, the long free paths of sound waves, any electrons' heat and a film's interfaces are left out.", "known_error": "It failed its check, and can read far too low. For 17 films of silicon nitride, silicon and carbon at room temperature, it gave a median 0.7 of the measured value, and 0.4 to 1.0 for eight in ten. It told them apart no better than one constant does. Hydrogenated silicon came out at a third of the measured value, and a bulk diamond-like carbon at under a tenth. Three carbon films read 0.8 to 1.5 at room temperature, and 0.4 to 0.9 at 100 K.", "cautions": ["Some of these results are doubtful; see the notes after them."], "at_300_k_w_per_m_k": 0.762, "along_x_y_and_z_at_300_k_w_per_m_k": [0.677, 0.826, 0.782], "by_temperature_w_per_m_k": {"100 K": 0.329, "150 K": 0.475, "200 K": 0.59, "250 K": 0.684, "300 K": 0.762, "400 K": 0.874, "500 K": 0.946, "600 K": 0.992}, "notes_on_the_results": {"cautions": ["In this cell, halving or doubling the Gaussian changes the value at 100 K by 21%."]}}, "dielectric_response": {"method": "Perturbation theory in r²SCAN+rVV10 by our DFT code, on a shifted 2×2×2 mesh, with the ions' part from the harmonic modes at Γ. One soft mode can dominate that part in a cell.", "known_error": "These weren't checked against measurements, and defect levels in a quenched cell's gap can inflate them. In 16 cells the electronic constant was a median 7% above that of a method in VASP, and the static one 11%.", "electronic_dielectric_constant": 7.97, "static_dielectric_constant": 10.9, "mean_born_charges_e": {"B": -0.09, "H": -0.31, "Si": 2.66}}, "run_times": ["r²SCAN+rVV10 relaxation, perturbation theory with a field and Allen–Feldman sums in our DFT code (132 atoms): 564 s on 16 vCPUs (AMD EPYC)."]}